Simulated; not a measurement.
{"formula": "Na3Ca2TaS6", "space_group": "C2/m", "property": "refractive index and optical absorption", "method": {"name": "r²SCAN by independent particles, moved to HSE06's gap, without excitons, local fields, phonons or spin–orbit coupling", "program": "dft", "known_error": "In our tests on 54 crystals with direct gaps over 1.2 eV, it missed the refractive index measured below the gap by 3% on average, while Abbe numbers were about a quarter too high, and absorption near the edge was often only half the measured."}, "notes": ["The onsets share the error of HSE06's gap. In our tests on 150 semiconductors to which it gave 1 to 4 eV, HSE06 missed the measured gap by 0.3 eV on average, and was up to about 1 eV too narrow in ionic ones.", "The remaining notes are on the crystal's structure and ground state.", "The gap in r²SCAN is typically 20 to 30% too narrow, by our tests."], "caution": "Some of these results are doubtful; see the notes after them.", "values": {"refractive_index_at_long_wavelengths": 2.37, "electronic_permittivity": 5.64, "refractive_index_at_589_nm": 2.64, "refractive_index_at_589_nm_by_polarisation": {"nearly perpendicular to the ab plane": 2.56, "along b": 2.67, "at 8° from a": 2.69}, "birefringence_at_long_wavelengths": 0.084, "birefringence_at_589_nm": 0.132, "abbe_number": null, "onset_of_direct_absorption_at_1_per_μm_eV": 2.71, "onset_above_band_gap_eV": 0.31, "onset_of_direct_absorption_at_10_per_μm_eV": 2.86, "direct_absorption_at_589_nm_per_μm": 0, "efficiency_of_an_ideal_solar_cell_0.5_μm_thick_by_direct_absorption_percent": 7.9}, "structure": {"cell": {"a": 6.781, "b": 11.745, "c": 6.913, "beta": 109.35}, "sites": [["Na", "2a", 0, 0, 0], ["Na", "4g", 0, 0.3312, 0], ["Ca", "4h", 0, 0.1667, 0.5], ["Ta", "2d", 0, 0.5, 0.5], ["S", "4i", 0.2764, 0, 0.7192], ["S", "8j", 0.2241, 0.3504, 0.7232]], "relaxed_in": "r²SCAN", "starting_structure": "a calculated one from the Alexandria database"}, "ground_state": {"method": "r²SCAN", "program": "dft", "energy_above_hull_meV_per_atom": 17, "magnetic_order": "none"}, "notes_on_the_results": {"notes": ["Every transition is moved up by 0.59 eV, which makes the least direct gap 2.63 eV, as in HSE06. The band gap in HSE06 is 2.40 eV, and without phonons nothing is absorbed between the two.", "The transition across r²SCAN's least direct gap, at Γ, is weak: its Kane energy 2|p|²/m is 0.28 eV, as a mean over polarisations. That is summed over the 2 transitions within about 0.03 eV of the lowest. The first transition at that point whose mean Kane energy is 1 eV or more lies 0.17 eV higher.", "The polarisations' onsets lie close together: their spread, from where one reaches 1 per μm to where all do, is 0.02 eV.", "Up to 10 eV, the mean ε₂, smoothed by 0.1 eV, has peaks of 7.3 at 3.5 eV, 5.7 at 5.8 eV and 7.8 at 7.6 eV.", "The mean index rises by 0.3545 from 656 to 486 nm, for an Abbe number of 4.6, which doesn't count, since the crystal absorbs at or near those wavelengths.", "Sunlight (AM1.5G) offers 7.5 mA/cm² above the band gap of 2.40 eV, of which a film 500 nm thick on a mirror, with no reflection at its front, absorbs 4.1 by direct transitions. With only the radiative loss of a perfect absorber with that gap, a film's efficiency would be 7.9%.", "Spin–orbit coupling, which is left out, narrows the least direct gap by 0.11 eV, and may move the onsets by as much."]}, "run_times": {"this_property": ["HSE06 single point with band energies (12 atoms, 36 k-points, bands at 4 k-points): 23 s on 16 vCPUs (Intel Xeon).", "r²SCAN single point with independent-particle optics (12 atoms, 4×4×4 k-mesh, 113 bands, k·p interpolation between the k-points): 76 s on 4 vCPUs (Intel Xeon).", "r²SCAN single point with independent-particle optics (12 atoms, 4×4×4 k-mesh, 1 k-point for the optics, 36 empty bands): 25 s on 4 vCPUs (Intel Xeon).", "Together these used 13 vCPU-minutes."]}}